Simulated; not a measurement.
{"formula": "PuSnOSe2", "space_group": "P4/nmm", "property": "Bader charges", "method": {"name": "r²SCAN+rVV10, with Bader's analysis of the density", "program": "our DFT code", "known_error": "In our tests on over 100 crystals, our DFT code's and VASP's mean charges of an element differed by 0.01 e in the median, and by about 0.3 e at most, in perchlorates, where our DFT code's match a calculation with all the electrons."}, "notes": ["Sites are numbered by element in the order of the structure's list, and are given only where an element's atoms differ by 0.05 e or more.", "A Bader charge is not an oxidation state: in a salt it's usually smaller, and in an alloy it also counts how the atoms share the space.", "Our own script averages the atoms' charges, and gives any maximum of the density on a bond between two like atoms of a non-metal or metalloid to those atoms.", "Electrons between the atoms, as in an electride, count as an atom's unless the density has a maximum there.", "The values leave out spin–orbit coupling.", "The remaining notes are on the crystal's structure and ground state.", "One compound that might be among its lowest competing phases, Pu₃O₃Se₂ (structure by analogy, space group Pnma, with 32 atoms in its primitive cell), went uncalculated, so the energy above the hull may be too low.", "A partly filled 5f shell has several states in r²SCAN, and a calculation can end in one that is up to 0.1 eV per atom above the lowest, with another gap and another ranking of the magnetic orders.", "r²SCAN puts the filled 5f levels of plutonium too high and the empty ones too low, which can close a gap, and then makes its magnetic order unreliable.", "r²SCAN+rVV10 can give a metal moments that are too large, or that the real one lacks, and can choose the wrong order."], "caution": "The crystal's structure or ground state is in some doubt; see the notes after the results.", "structure": {"origin_choice": 2, "cell": {"a": 3.962, "c": 13.986}, "sites": [["Pu", "2c", 0.25, 0.25, 0.0877], ["Sn", "2c", 0.25, 0.25, 0.6219], ["O", "2a", 0.75, 0.25, 0], ["Se", "2c", 0.25, 0.25, 0.3913], ["Se", "2c", 0.25, 0.25, 0.8149]], "relaxed_in": "r²SCAN+rVV10", "starting_structure": "a calculated one from the Alexandria database"}, "values": {"mean_charges_e": {"Pu": 2.13, "Sn": 1.05, "O": -1.28, "Se": -0.95}, "charges_of_unlike_sites_e": {"Se1": -0.83, "Se2": -1.06}, "mean_basin_volumes_Å3": {"Pu": 18.4, "Sn": 20.6, "O": 11.2, "Se": 29.8}}, "ground_state": {"method": "r²SCAN+rVV10", "program": "our DFT code", "energy_above_hull_meV_per_atom": 0, "magnetic_order": "ferromagnetic", "kind_of_order_is_decided_in_this_method": false}, "notes_on_the_results": {"notes": ["The remaining notes are on the crystal's structure and ground state.", "The ground state's moments on plutonium are the spins alone, without the orbital moments that spin–orbit coupling brings. The real moments on plutonium, and their order, may be quite different, or they may vanish.", "The magnetic order is undecided, since an order that lay near or below parallel spins in rougher runs has no final run on this structure.", "A distortion to a lower symmetry shifts atoms by up to 0.01 Å, which is averaged out in the structure that is given."]}, "run_times": {"this_property": ["Our DFT code, r²SCAN+rVV10 single point with Bader charges (40 atoms, 128 k-points, spin-polarised): 13 min on 16 vCPUs (Intel Xeon)."]}}